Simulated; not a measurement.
{"formula": "GaZr3N2", "space_group": "P6_3/mmc", "property": "Bader charges", "method": {"name": "r²SCAN, with Bader's analysis of the density", "program": "our DFT code", "known_error": "In our tests on over 100 crystals, our DFT code's and VASP's mean charges of an element differed by 0.01 e in the median, and by about 0.3 e at most, in perchlorates, where our DFT code's match a calculation with all the electrons."}, "notes": ["Sites are numbered by element in the order of the structure's list, and are given only where an element's atoms differ by 0.05 e or more.", "A Bader charge is not an oxidation state: in a salt it's usually smaller, and in an alloy it also counts how the atoms share the space.", "Our own script averages the atoms' charges, and gives any maximum of the density on a bond between two like atoms of a non-metal or metalloid to those atoms.", "Electrons between the atoms, as in an electride, count as an atom's unless the density has a maximum there."], "structure": {"cell": {"a": 3.24, "c": 19.42}, "sites": [["Ga", "2b", 0, 0, 0.25], ["Zr", "2a", 0, 0, 0], ["Zr", "4f", "1/3", "2/3", 0.1355], ["N", "4f", "1/3", "2/3", 0.5675]], "relaxed_in": "r²SCAN", "starting_structure": "a calculated one from the Open Quantum Materials Database"}, "values": {"mean_charges_e": {"Ga": -1.13, "Zr": 1.68, "N": -1.95}, "charges_of_unlike_sites_e": {"Zr1": 2.02, "Zr2": 1.51}, "mean_basin_volumes_Å3": {"Ga": 23.2, "Zr": 13.4, "N": 12.5}}, "ground_state": {"method": "r²SCAN", "program": "our DFT code", "energy_above_hull_meV_per_atom": 65, "magnetic_order": "none"}, "run_times": {"this_property": ["Our DFT code, r²SCAN single point with Bader charges (12 atoms, 675 k-points): 17 s on 4 vCPUs (AMD EPYC)."]}}